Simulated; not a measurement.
{"material": "amorphous Zr₅₅Hf₁₉Si₁₆Ti₁₀ oxide", "family": "amorphous high-κ oxides", "design": {"base": "Zr", "second": "Ti", "second_percent": 10, "third": "Hf", "third_percent": 19, "fourth": "Si", "fourth_percent": 16, "nitrogen": 0}, "nominal_atomic_percent": {"Hf": 6.33, "O": 66.67, "Si": 5.33, "Ti": 3.33, "Zr": 18.33}, "method": "One cell of this glass, which learned potentials quenched from the melt and DFT then relaxed. One cell's values scatter about the glass's. Springs kept the hot anions from pairing. So fast a quench leaves more disorder than a real glass has, and the composition may really crystallise or unmix. VASP then calculated the cells in r²SCAN+rVV10 at one k-point, without spin. A cell counts as relaxed if no force is over 0.15 eV/Å. A learned potential proposes how the ions follow a strain or a field, and directions in which it slides are pinned. That can leave one cell's modulus a fifth too high. The moduli are Voigt's averages, an upper bound. Neighbours are counted within 1.32 times the cation's usual distance to its three nearest anions, and their means are over the cations. The mean bond length averages each kind of bond's median. The formation energy is from the elements' crystals and molecules, whose runs had their own cutoff and k-meshes, with no correction. The electrons' responses are plain r²SCAN's. The spectrum is of independent electrons on a finer mesh, with the empty bands raised by HSE06's shift. Tauc's line is fitted where α is 30,000 to 200,000 per cm, and no gap is given where it ends well below the cells' lowest transitions. The index is at 633 nm, from ε∞ in a finite field, with that spectrum's dispersion.", "check_against_measurements": {"summary": "Against measurements on dense films and bulk glasses of oxides and oxynitrides, this method's mean error, and its root-mean-square error in a change, were: density 1% low and 5% (45 cases); Young's modulus 18% low and 21% (29 cases); index 1% high and 3% (34 cases); dielectric constant κ 3% low and 37% (76 cases); Tauc gap 13% low and 23% (31 cases, and 1 with no value). Over amorphous materials of all sorts, they were 1% high and 2% for 50 bond lengths, and 1% high and 13% for 53 coordination numbers. No formation energy or thermal conductivity was compared.", "properties": {"density": {"bar": "met", "least_change_taken_as_resolved": "12%"}, "Young's modulus": {"bar": "missed, with an error in a change of 21% (23% among films), against a bar of 11% and 64% for predicting no change", "least_change_taken_as_resolved": "26%"}, "refractive index": {"bar": "missed, with an error in a change of 4.1% among films, against a bar of 3.5% and 19% for predicting no change", "least_change_taken_as_resolved": "7%"}, "dielectric constant κ": {"bar": "missed, with an error in a change of 37% (45% among films), against a bar of 15% and 90% for predicting no change", "least_change_taken_as_resolved": "57%"}, "Tauc gap": {"bar": "missed, with an error in a change of 23%, against a bar of 9% and 39% for predicting no change", "least_change_taken_as_resolved": "26%"}, "mean bond length": {"bar": "missed, with an error in a change of 2.7% among films, against a bar of 2% and 22% for predicting no change", "least_change_taken_as_resolved": "4%"}, "mean coordination number": {"bar": "missed, with an error in a change of 13% (15% among films), against a bar of 10% and 69% for predicting no change", "least_change_taken_as_resolved": "17%"}}}, "known_limit": "In the comparison with measurements, five of nine films with much La or Zr had a calculated κ of 1.6 to 1.8 times the measured one, though two of LaLuO₃ had a third too little. So a rise in κ that comes from adding either may not be real.", "atoms_in_the_cell": {"Hf": 6, "O": 66, "Si": 5, "Ti": 4, "Zr": 18}, "density_g_per_cm3": 5.684, "youngs_modulus_gpa": 122.54, "mean_coordination": 6.0, "mean_bond_length_angstrom": 2.053, "formation_energy_ev_per_atom": -3.515, "static_dielectric_constant": 20.006, "refractive_index": 2.113, "tauc_gap_ev": 4.679, "bulk_modulus_gpa": 138.113, "shear_modulus_gpa": 45.314, "electronic_dielectric_constant": 4.317, "hse06_gap_between_levels_at_gamma_ev": 4.712, "failures": [], "structure_from_the_learned_potential": {"cubic_cell_side_angstrom": 10.635, "positions_angstrom": {"Hf": [[0.003, 9.918, 8.22], [6.368, 2.414, 1.239], [1.979, 9.146, 5.368], [4.891, 8.642, 8.977], [9.85, 7.358, 0.327], [5.208, 0.385, 4.096]], "O": [[3.819, 9.889, 5.48], [3.476, 0.552, 2.763], [5.326, 4.324, 0.444], [0.567, 1.851, 0.709], [9.843, 3.584, 2.155], [9.724, 8.41, 7.095], [3.918, 4.877, 2.958], [1.665, 7.592, 7.03], [6.051, 6.794, 1.633], [9.124, 5.035, 4.017], [0.961, 5.244, 5.645], [2.992, 7.41, 4.664], [8.229, 9.151, 2.676], [7.209, 4.139, 2.227], [9.084, 0.293, 7.044], [2.368, 4.819, 8.017], [10.5, 7.796, 2.227], [8.866, 2.507, 8.348], [8.253, 1.621, 1.356], [0.695, 6.014, 0.248], [8.64, 6.192, 9.768], [5.201, 2.1, 10.023], [2.456, 10.516, 0.18], [6.256, 9.176, 5.303], [5.116, 7.307, 7.202], [3.025, 2.111, 8.441], [7.391, 5.831, 7.461], [0.416, 7.722, 4.735], [2.922, 7.426, 1.649], [10.487, 0.358, 2.68], [8.698, 6.04, 1.632], [5.0, 9.114, 0.337], [7.796, 3.679, 10.308], [1.471, 2.65, 3.177], [10.444, 3.794, 9.982], [5.838, 5.956, 4.746], [3.124, 8.025, 9.194], [1.734, 10.187, 7.205], [1.563, 2.9, 6.137], [4.921, 8.889, 3.142], [7.232, 0.771, 4.918], [3.157, 5.503, 10.302], [6.761, 3.564, 5.363], [3.564, 4.515, 5.722], [6.444, 1.681, 7.578], [0.535, 1.137, 8.956], [4.308, 1.859, 5.305], [2.646, 3.039, 0.271], [0.328, 8.315, 9.566], [5.412, 2.403, 3.012], [10.605, 5.898, 8.054], [1.082, 5.13, 2.857], [8.373, 7.382, 5.068], [9.256, 10.427, 9.715], [6.371, 0.271, 2.302], [7.194, 9.094, 8.258], [5.897, 6.733, 9.528], [9.401, 2.177, 4.584], [1.537, 0.55, 4.975], [5.195, 4.649, 8.106], [1.901, 9.295, 3.205], [4.691, 10.552, 8.393], [6.831, 0.346, 9.946], [9.416, 9.787, 4.712], [9.084, 4.126, 6.473], [7.879, 8.576, 0.142]], "Si": [[7.811, 9.719, 9.624], [5.76, 1.056, 8.876], [8.714, 4.665, 2.492], [2.152, 4.418, 6.455], [5.877, 6.082, 8.021]], "Ti": [[1.523, 0.79, 3.188], [0.138, 6.918, 6.534], [1.932, 1.431, 10.095], [9.407, 8.247, 3.791]], "Zr": [[4.915, 3.828, 4.437], [3.92, 3.782, 9.396], [0.181, 3.624, 4.363], [4.263, 5.867, 1.378], [0.975, 3.932, 1.101], [9.131, 4.546, 8.567], [6.469, 8.864, 1.761], [4.926, 7.729, 5.077], [1.594, 7.004, 3.123], [3.325, 9.489, 1.661], [8.613, 0.649, 3.246], [7.124, 5.497, 0.295], [1.763, 6.581, 9.146], [8.122, 2.135, 6.419], [7.686, 5.355, 5.482], [2.835, 1.248, 6.579], [8.032, 9.401, 6.24], [9.444, 1.952, 10.246]]}}, "structure_relaxed_by_dft": {"cubic_cell_side_angstrom": 10.621, "positions_angstrom": {"Hf": [[10.608, 9.92, 8.205], [6.357, 2.431, 1.224], [1.957, 9.161, 5.35], [4.875, 8.624, 8.974], [9.802, 7.394, 0.353], [5.211, 0.359, 4.12]], "O": [[3.795, 9.908, 5.479], [3.488, 0.519, 2.766], [5.314, 4.324, 0.441], [0.584, 1.86, 0.709], [9.85, 3.622, 2.035], [9.701, 8.409, 7.078], [3.922, 4.889, 2.987], [1.659, 7.617, 7.043], [6.024, 6.778, 1.629], [9.146, 5.017, 3.992], [0.991, 5.271, 5.623], [2.981, 7.408, 4.686], [8.238, 9.131, 2.651], [7.215, 4.135, 2.215], [9.096, 0.298, 7.018], [2.371, 4.834, 8.014], [10.5, 7.774, 2.254], [8.846, 2.505, 8.343], [8.229, 1.618, 1.36], [0.625, 6.03, 0.27], [8.635, 6.187, 9.764], [5.214, 2.122, 9.972], [2.403, 10.446, 0.189], [6.212, 9.198, 5.297], [5.103, 7.306, 7.189], [3.012, 2.112, 8.418], [7.372, 5.828, 7.441], [0.402, 7.714, 4.749], [2.899, 7.397, 1.66], [10.482, 0.348, 2.635], [8.649, 6.084, 1.648], [4.993, 9.1, 0.344], [7.808, 3.676, 10.304], [1.494, 2.64, 3.156], [10.497, 3.79, 9.906], [5.852, 5.937, 4.728], [3.137, 7.932, 9.252], [1.701, 10.2, 7.173], [1.577, 2.923, 6.114], [4.9, 8.843, 3.147], [7.257, 0.753, 4.916], [2.987, 5.368, 10.411], [6.784, 3.55, 5.352], [3.591, 4.531, 5.727], [6.45, 1.624, 7.539], [0.524, 1.139, 8.945], [4.323, 1.861, 5.292], [2.706, 2.925, 0.304], [0.305, 8.309, 9.557], [5.403, 2.401, 2.986], [10.593, 5.898, 8.04], [1.098, 5.103, 2.846], [8.323, 7.393, 5.053], [9.222, 10.441, 9.695], [6.365, 0.238, 2.339], [7.176, 9.091, 8.23], [5.882, 6.728, 9.516], [9.411, 2.187, 4.553], [1.528, 0.575, 4.946], [5.168, 4.645, 8.111], [1.893, 9.271, 3.215], [4.648, 10.534, 8.391], [6.779, 0.322, 9.947], [9.424, 9.783, 4.696], [9.102, 4.141, 6.461], [7.865, 8.565, 0.138]], "Si": [[7.789, 9.711, 9.605], [5.745, 1.044, 8.847], [8.724, 4.676, 2.46], [2.17, 4.44, 6.444], [5.861, 6.075, 8.001]], "Ti": [[1.53, 0.785, 3.153], [0.148, 6.934, 6.54], [1.925, 1.391, 10.085], [9.391, 8.235, 3.781]], "Zr": [[4.931, 3.799, 4.44], [3.885, 3.759, 9.385], [0.222, 3.626, 4.348], [4.235, 5.842, 1.386], [1.053, 3.96, 1.051], [9.125, 4.541, 8.559], [6.456, 8.841, 1.771], [4.918, 7.693, 5.052], [1.596, 6.976, 3.156], [3.316, 9.446, 1.66], [8.612, 0.652, 3.24], [7.102, 5.509, 0.291], [1.71, 6.557, 9.173], [8.14, 2.136, 6.41], [7.704, 5.351, 5.464], [2.832, 1.247, 6.555], [8.004, 9.406, 6.217], [9.443, 1.985, 10.262]]}}, "run_times": ["melt and quench on the learned potential PET-MAD-S 1.6 (with VASP's single points, to correct its pressure), 6 runs (99 to 102 atoms): 5,117 to 10,328 s each on 4 vCPUs (AMD EPYC, Intel Xeon).", "r²SCAN+rVV10 relaxation in VASP, 6 runs (99 to 102 atoms): 273 to 1,176 s each on 16 vCPUs (AMD EPYC, Intel Xeon).", "r²SCAN response to a field in VASP, 4 runs (99 to 102 atoms): 862 to 2,152 s each on 16 vCPUs (AMD EPYC, Intel Xeon).", "r²SCAN+rVV10 force constants in VASP, 4 runs (99 to 102 atoms): 499 to 1,205 s each on 16 vCPUs (AMD EPYC, Intel Xeon).", "r²SCAN+rVV10 elastic constants in VASP, 6 runs (99 to 102 atoms): 1,080 to 3,634 s each on 16 vCPUs (AMD EPYC, Intel Xeon).", "HSE06 levels in VASP, 4 runs (99 to 102 atoms): 255 to 412 s each on 16 vCPUs (AMD EPYC).", "r²SCAN optical spectrum in VASP, 4 runs (99 to 102 atoms): 500 to 934 s each on 16 vCPUs (AMD EPYC, Intel Xeon)."]}